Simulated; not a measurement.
{"formula": "LiTaIrGa", "space_group": "F-43m", "property": "spin–orbit splittings at the band edges", "method": {"name": "r²SCAN with spin–orbit coupling", "program": "dft", "known_error": "In our tests on 11 semiconductors with no atom heavier than tellurium, r²SCAN's split-off energies were typically 5% under the measured ones (in Carrier and Wei, arXiv:cond-mat/0403409), while its gaps are usually too narrow, and its spin splittings have had only one test against measurement (Sakano et al., arXiv:1205.3005)."}, "notes": ["The bands, and so the gap, were made self-consistent with spin–orbit coupling, with no atom moved.", "The remaining notes are on the crystal's structure and ground state.", "In an intermetallic compound, boride, carbide or silicide of a transition metal, the gap in r²SCAN can be too wide as well as too narrow."], "structure": {"cell": {"a": 6.117}, "sites": [["Li", "4a", 0, 0, 0], ["Ta", "4c", 0.25, 0.25, 0.25], ["Ir", "4b", 0.5, 0.5, 0.5], ["Ga", "4d", 0.75, 0.75, 0.75]], "relaxed_in": "r²SCAN", "starting_structure": "a calculated one from the Open Quantum Materials Database"}, "values": {"r²SCAN_gap_without_the_coupling_eV": 1.06, "r²SCAN_gap_with_the_coupling_eV": 1.0, "valence_top_at": "W", "conduction_bottom_at": "X", "valence_spin_splitting_meV": 150, "conduction_spin_splitting_meV": 0, "conduction_spin_splitting_coefficient_α_eV_Å": 0.21}, "ground_state": {"method": "r²SCAN", "program": "dft", "energy_above_hull_meV_per_atom": 0, "magnetic_order": "none"}, "notes_on_the_results": {"notes": ["Without the coupling, neither edge is a threefold level that lies clear of the other bands, so no split-off energy is given.", "Spins at the valence edge: the band's two branches lie 154 meV apart. The edge is a valley away from the k-points at which time reversal makes them meet, so it has no linear coefficient. Of such points the band comes nearest to the edge at L, 107 meV lower, near which its branches part by 2αk, with α of 0.28 eV Å along [1 1 1] and next to nothing across it.", "Spins at the conduction edge: the band's two branches lie within 1 meV of each other. Near X they part by 2αk, with a linear coefficient α of 0.21 eV Å across [1 0 0] and next to nothing along it. The spins turn the opposite way to k as k goes round the point, in Dresselhaus's pattern. Their component along any one axis makes up at most 50% of their squared length, with each direction of k weighted by its splitting squared. The points that are equivalent to it, or nearly, have other axes, and over them all the share is 33%. Rashba's pattern makes up 0% of the spins' squared length, with the same weights."]}, "run_times": {"this_property": ["r²SCAN+SOC single point with band energies (4 atoms, 6×6×6 k-mesh, with a search for the band edges over many further k-points): 6 s on 4 vCPUs (AMD EPYC)."]}}